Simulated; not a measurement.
{"formula": "MgSeO3", "space_group": "Pnma", "property": "point defect", "of": {"defect": "Mg vacancy"}, "method": {"name": "HSE06 supercell at one k-point, with the atoms held where r²SCAN left them after a search in PBEsol, and corrected for its size", "program": "VASP 6.6.1, with our DFT code for the band gap and the permittivities, and pydefect 0.10.1 for the correction", "known_error": "This sort of defect wasn't checked systematically, but donors' levels deeper than 0.1 eV were 0.3 eV from measured ones on average, and anion vacancies' 0.5 eV; it binds localised holes less deeply than our study in r²SCAN, by up to 2 eV in the widest gaps."}, "notes": ["Charges from +4 to −2 were calculated, in a supercell of 80 atoms whose images lie 10.0 Å apart. There, at one mean-value k-point, away from Γ, VASP relaxed 53 defect structures with PBEsol, and then, with r²SCAN, the best at each charge that the defect held. A relaxation stops, often at its first step in the second functional, once it is predicted to gain under 4 meV more in the first or 8 meV in the second, and that gain is counted. One that runs out of steps may have up to 50 meV left. The size correction (after Kumagai and Oba) uses a static permittivity of 7.2 to 10.6 by axis.", "The remaining notes are on the crystal's structure and ground state.", "A real form can lie above another if it is made at high pressure or temperature. DFT can also misrank two forms, as r²SCAN puts rutile above anatase, and hcp Co above bcc.", "The gap in r²SCAN is typically 20 to 30% too narrow, by our tests."], "caution": "Some of these results are doubtful; see the notes after them.", "values": {"stable_charges": null, "transition_levels": null}, "structure": {"cell": {"a": 5.933, "b": 7.663, "c": 5.004}, "sites": [["Mg", "4a", 0, 0, 0], ["Se", "4c", 0.0224, 0.25, 0.4819], ["O", "4c", 0.0691, 0.25, 0.8208], ["O", "8d", 0.1825, 0.0787, 0.3619]], "relaxed_in": "r²SCAN", "starting_structure": "a calculated one from the Materials Project"}, "ground_state": {"method": "r²SCAN", "program": "our DFT code", "energy_above_hull_meV_per_atom": 37, "magnetic_order": "none"}, "notes_on_the_results": {"notes": ["VASP then ran HSE06 on four of the defect's structures and on the perfect cell, with the atoms held. Those are the states that were stable in r²SCAN or might become so, and the hybrid hasn't tested any other charge. The valence-band top is the perfect cell's highest level, moved by r²SCAN's step from its k-point to the true top, and the gap of 5.6 eV is HSE06's by our DFT code.", "Its levels in HSE06 aren't settled, since not every run finished soundly.", "Counting from the valence-band top, the study from r²SCAN's energies, in the same gap, has (+2/−1) unsettled at 0.38 eV; (−1/−2) at 1.77 eV. That study's energy at a charge of −1 isn't plain r²SCAN's, whose self-interaction tends to spread a carrier. The trapped hole's energy is taken from its orbital, as calculated in the same structure without that carrier. Not all of that study's levels are settled.", "These further numbers aren't settled. By HSE06's own states, at +2, −1 and −2, (+2/−1) lies 0.65 eV above the valence-band top, and (−1/−2) lies 1.12 eV above the valence-band top.", "The remaining notes are on the crystal's structure and ground state.", "The crystal lies 37 meV per atom above another structure of this formula, one built by analogy with a form of NiSeO₃, in space group C2/c."]}, "run_times": {"this_property": ["Our DFT code, r²SCAN single point (20 atoms, 54 k-points): 10 s on 4 vCPUs (AMD EPYC).", "Our DFT code, HSE06 single point with band energies (20 atoms, 24 k-points, bands at 2 k-points): 53 s on 16 vCPUs (AMD EPYC).", "Our DFT code, r²SCAN single point with band energies (20 atoms, 96 k-points, bands at 4 k-points): 14 s on 4 vCPUs (AMD EPYC).", "Our DFT code, r²SCAN DFPT Γ-point phonons, permittivity and Born charges with their ground state (20 atoms, 54 k-points, further k-points of its own for the field's response): 34 s on 16 vCPUs (AMD EPYC).", "pydefect, finite-size charge corrections, 64 runs: 2 to 4 s each on 4 vCPUs (AMD EPYC), summing to 2.2 min.", "Its runs, timed or not, include those on the perfect crystal, and the semilocal search for the defect's structures."]}}